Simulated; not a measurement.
{"formula": "CdZn4O5", "space_group": "I-4m2", "property": "phonon spectrum", "method": {"name": "harmonic phonons by finite displacements in r²SCAN", "program": "The DFT code for the forces and phonopy 4.13 for the interpolation, with our own scripts for the force constants and sums", "known_error": "In our tests of r²SCAN on insulators without moments, the highest optical frequency at Γ, without any longitudinal shift, was typically 1.3% from the measured one (91 crystals) and the entropy at 298 K 1.2% (62), with nine in ten within about 6 and 4%, but one soft polar mode was 30% too low."}, "notes": ["The force constants are from frozen waves at 4 distinct wavevectors, on a superlattice that is at least 6 Å across. One 10.5 Å across wasn't run, since it might have passed our limits on one calculation's memory, time or number of runs.", "The LO–TO splitting is from Born charges and ε∞ found by perturbation theory with r²SCAN.", "The sums over the modes are given whether or not the crystal survives to each temperature, and leave out anharmonicity and thermal expansion.", "An instability between the calculated wavevectors could be missed, as could a weak one to a uniform strain.", "The Debye temperature is that of a Debye spectrum with the same mean frequency, and can lie far from the usual one, which rests on the sound waves.", "The dispersion's lines are in the reciprocal axes of the conventional cell, and run from Γ up to the wave that doubles the primitive cell. A point with * is interpolated, which is least sure for the lowest branches, and can make a real mode imaginary. At ζ = 0 the longitudinal modes have their shift for that direction. On a superlattice under 10 Å across, a low mode with * can be off by half or more, as one was in our test of HfVGe. Here the interpolation may well make the lowest modes too soft.", "Wavevectors q are in the reciprocal axes of the conventional cell.", "The remaining notes are on the crystal's structure and ground state.", "The gap of an oxide of Zn, Cd, In or tetravalent Sn in r²SCAN is often half the real one."], "caution": "Some of these results are doubtful; see the notes after them.", "values": {"has_imaginary_modes": false, "highest_frequency_cm-1": 547, "optical_frequencies_at_gamma_cm-1": [57, 57, 82, 82, 110, 110, 129, 129, 135, 151, 232, 242, 355, 355, 383, 402, 402, 417, 417, 450, 450, 470, 470, 531, 533, 538, 545], "frequencies_at_zone_boundary_cm-1": {"q = (0, 0, 1)": [32, 32, 44, 44, 70, 79, 83, 83, 111, 111, 129, 129, 191, 207, 251, 356, 356, 397, 397, 423, 423, 447, 447, 471, 471, 529, 535, 535, 538, 543], "q = (1/2, 0, 1/2)": [43, 73, 74, 90, 91, 95, 96, 104, 127, 136, 192, 225, 237, 250, 254, 362, 411, 414, 426, 432, 434, 435, 436, 453, 468, 497, 524, 541, 544, 546], "q = (1/2, 1/2, 0)": [95, 101, 102, 130, 131, 137, 139, 141, 146, 154, 219, 224, 251, 260, 263, 443, 456, 456, 457, 463, 463, 464, 465, 471, 485, 489, 519, 521, 538, 538]}, "dispersion_cm-1": {"(ζ, 0, 0)": {"ζ = 0": [0, 0, 0, 57, 58, 82, 82, 110, 110, 129, 129, 135, 151, 232, 242, 355, 380, 383, 402, 415, 417, 450, 450, 470, 470, 531, 531, 533, 538, 545], "ζ = 1/2*": [43, 73, 77, 85, 90, 95, 96, 111, 120, 139, 192, 226, 237, 251, 254, 362, 411, 416, 420, 432, 434, 436, 442, 448, 469, 497, 524, 541, 544, 546], "ζ = 1": [32, 32, 44, 44, 70, 79, 83, 83, 111, 111, 129, 129, 191, 207, 251, 356, 356, 397, 397, 423, 423, 447, 447, 471, 471, 529, 535, 535, 538, 543]}, "(ζ, ζ, 0)": {"ζ = 0": [0, 0, 0, 57, 58, 82, 82, 110, 110, 129, 129, 135, 151, 232, 242, 355, 380, 383, 402, 415, 417, 450, 450, 470, 470, 531, 531, 533, 538, 545], "ζ = 1/4*": [26, 65, 65, 92, 108, 121, 134, 151, 164, 168, 179, 197, 206, 225, 235, 403, 408, 413, 427, 434, 446, 455, 458, 477, 494, 495, 502, 514, 529, 540], "ζ = 1/2": [95, 101, 102, 130, 131, 137, 139, 141, 146, 154, 219, 224, 251, 260, 263, 443, 456, 456, 457, 463, 463, 464, 465, 471, 485, 489, 519, 521, 538, 538]}, "(0, 0, ζ)": {"ζ = 0": [0, 0, 0, 57, 57, 82, 82, 110, 110, 129, 129, 135, 151, 232, 242, 355, 355, 402, 402, 417, 417, 450, 450, 470, 470, 529, 533, 533, 538, 545], "ζ = 1/2*": [19, 19, 37, 52, 52, 83, 83, 109, 111, 111, 129, 129, 173, 221, 248, 355, 355, 399, 399, 420, 420, 449, 449, 470, 470, 530, 533, 536, 537, 544], "ζ = 1": [32, 32, 44, 44, 70, 79, 83, 83, 111, 111, 129, 129, 191, 207, 251, 356, 356, 397, 397, 423, 423, 447, 447, 471, 471, 529, 535, 535, 538, 543]}}, "density_of_states": {"bin_width_cm-1": 40, "percent_of_modes": [1, 7, 13, 11, 5, 8, 4, 0, 0, 3, 13, 15, 8, 11]}, "mean_frequency_cm-1": 303, "mean_frequency_by_element_cm-1": {"Cd": 122, "Zn": 182, "O": 437}, "debye_temperature_of_the_mean_frequency_K": 582, "widest_gap_cm-1": 92, "branch_groups": [{"branches": 15, "range_cm-1": [0, 263], "kinetic_energy_percent": {"Zn": 73, "Cd": 19}}, {"branches": 15, "range_cm-1": [355, 547], "kinetic_energy_percent": {"O": 91}}], "zero_point_energy_meV_per_atom": 56.4, "vibrational_free_energy_meV_per_atom": {"50 K": 56, "100 K": 53, "200 K": 41, "298 K": 20, "600 K": -81, "1000 K": -272}, "vibrational_entropy_J_per_K_mol_atoms": {"50 K": 2.7, "100 K": 7.5, "200 K": 16.5, "298 K": 23.9, "600 K": 39.4, "1000 K": 51.7}, "isochoric_heat_capacity_J_per_K_mol_atoms": {"50 K": 4.7, "100 K": 9.6, "200 K": 16.6, "298 K": 20.2, "600 K": 23.6, "1000 K": 24.4}, "isochoric_specific_heat_at_298_K_J_per_g_K": 0.446, "mean_on_site_force_constant_N_per_m": {"Cd": 160, "Zn": 170, "O": 192}, "rms_displacement_along_one_axis_at_298_K_Å": null, "rms_displacement_along_one_axis_at_0_K_Å": null, "rms_displacement_by_axis_at_298_K_Å": null}, "structure": {"cell": {"a": 3.276, "c": 23.46}, "sites": [["Cd", "2a", 0, 0, 0], ["Zn", "4e", 0, 0, 0.2028], ["Zn", "4e", 0, 0, 0.3914], ["O", "2c", 0, 0.5, 0.25], ["O", "4f", 0, 0.5, 0.0615], ["O", "4f", 0, 0.5, 0.6557]], "relaxed_in": "r²SCAN", "starting_structure": "a calculated one, made by putting other elements into a structure from the Materials Project or the Crystallography Open Database and relaxing it with the learned potential PET-OMat"}, "ground_state": {"method": "r²SCAN", "program": "dft", "energy_above_hull_meV_per_atom": 38, "magnetic_order": "none"}, "notes_on_the_results": {"notes": ["No mode is imaginary at the wavevectors that were calculated. Between them the interpolation dips to 22i cm⁻¹ in a few modes, which is probably its own error. Calculated directly at q = (1/6, 1/6, 1), where it gave 22i, the lowest mode is 52 cm⁻¹.", "The optical frequencies at Γ are without the shift of the longitudinal modes, which takes none above the highest.", "The zone's boundary is listed only where a wave doubles the cell. The softest mode there has 54% of its kinetic energy on Zn, 30% on Cd and 16% on O, and moves the atoms mostly perpendicular to c.", "The displacements are unsettled and may be far off, and the sums at 50 to 200 K are less sure than the rest, since they rest on the longest waves, which the interpolation makes too soft."]}, "run_times": {"this_property": ["r²SCAN single point, 2 runs (10 atoms): 26 s (392 k-points) and 33 s (486 k-points) on 4 vCPUs (AMD EPYC).", "r²SCAN single point, 55 runs: from 11 s (10 atoms, 392 k-points) to 2.4 min (60 atoms, 81 k-points) on 16 vCPUs (AMD EPYC), summing to 34 min.", "r²SCAN DFPT permittivity and Born charges with their ground state (10 atoms, 288 k-points, 1,944-point k-mesh for the density and further k-points of its own for the field's response): 7.4 min on 4 vCPUs (AMD EPYC 9R45).", "phonopy, phonon spectrum and thermal properties from given force constants (10 atoms): 3 s on 4 vCPUs (Intel Xeon).", "phonopy, phonon density of states from given force constants (10 atoms): 2 s on 4 vCPUs (Intel Xeon).", "phonopy, phonon dispersion from given force constants (10 atoms): 1 s on 4 vCPUs (Intel Xeon).", "Together these used 9.6 vCPU-hours."]}}